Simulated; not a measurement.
{"formula": "Ti2MnNiRh2Al2", "space_group": "P-4m2", "property": "magnetic ground state among collinear orders", "method": {"name": "r²SCAN", "program": "dft", "known_error": "On metals of V to Ni other than oxides and halides in our tests, it told rightly whether a magnet has a net moment or is an antiferromagnet in 82 of 96, made strong magnets' net moments 14% too large on average, and gave moments to 13 of 22 that have no magnetic order. Its competing phases and elements may have used any of our builds. Put on one zero, their energies agreed within 0.13 meV per atom in nine of ten, but about one magnetic run in fifty ended in another state."}, "notes": ["The moments are spins alone, and a site's is that within a sphere whose radius is about 0.4 of its atom's shortest bond.", "A label such as Rh2 counts that element's sites, in the structure's order.", "Moments that are too large can reverse the polarisation's sign, as they do in iron.", "In our tests r²SCAN made most magnetic metals' net moments too large, a few by over half. A weak moment can be several times too large, and even a large one may not be real."], "caution": "Some of these results are doubtful; see the notes after them.", "structure": {"cell": {"a": 4.195, "c": 6.02}, "sites": [["Ti", "2g", 0, 0.5, 0.2412], ["Mn", "1a", 0, 0, 0], ["Ni", "1c", 0.5, 0.5, 0.5], ["Rh", "1b", 0.5, 0.5, 0], ["Rh", "1d", 0, 0, 0.5], ["Al", "2g", 0, 0.5, 0.7517]], "relaxed_in": "r²SCAN", "starting_structure": "a calculated one from the Open Quantum Materials Database"}, "values": {"magnetic_order": "ferrimagnetic", "kind_of_order_is_decided_in_this_method": false, "net_moment_μB_per_formula_unit": 0.25, "magnetisation_T": 0.028, "site_moments_μB": {"Ti": 0.05, "Mn": -0.16, "Ni": 0.23, "Rh2": 0.08}, "spin_polarisation_at_fermi_level_percent": -4, "list_of_orders": [{"order": "parallel spins on Ni with Mn opposed (0.1 μB on Mn)", "energy_meV_per_magnetic_atom": -1.7}, {"order": "no moments", "energy_meV_per_magnetic_atom": 0}]}, "ground_state": {"method": "r²SCAN", "program": "dft", "energy_above_hull_meV_per_atom": 0}, "notes_on_the_results": {"notes": ["Another order lies about as low in the rougher runs, and the net moment is small, so the kind of order isn't decided.", "By their coarse meshes of k-points, the list's energies can be several meV off.", "The polarisation is averaged over about 0.1 eV, and is negative since it favours the minority spin.", "Spins are parallel out to 4.20 Å, and opposed in all of the Mn–Ni pairs at 4.23 Å and in none of the Mn–Mn pairs at 5.93 Å. DFT often gives a metal weak moments that the real one lacks, so this one's may not be real.", "This is the lowest state found from six collinear starts. The list's distances and energies, per Mn or Ni atom, are from rougher runs with fewer k-points, on the structure relaxed from parallel spins. With the two compared states relaxed and with the full k-points, this state lies 105 meV per Mn or Ni atom below the state whose large Mn spins are parallel."]}}